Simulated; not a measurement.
{"formula": "La2SiO5", "space_group": "C2/c", "property": "orbital make-up of the electronic states", "method": {"name": "r²SCAN, with Löwdin's projections of the states", "program": "our DFT code", "known_error": "In our tests on 61 crystals, our DFT code and VASP agreed within 0.05 eV on a centre and 1 point on a share nine times in ten, but another choice of orbitals often changes a share by 10 to 60% of itself, and typically moves a centre by 0.1 eV, or by 0.3 for an early metal's d and 0.7 for a metal's p."}, "notes": ["Our DFT code projects the states on free atoms' orbitals, made orthogonal by Löwdin's method, and our own script averages over energy, so counts and shares are approximate.", "A shell's centre is the mean energy of the middle 80% of its filled states, over all its element's atoms, and its marks are the means around their 10% and 90% points. Its count includes its share of the bonds, so a formally empty shell has one too.", "What a shell has below the lowest energy that is counted, as in the 2s bands of N, O and F, is left out, so its count can be short.", "Energies are from the valence-band top, and states are counted down to −12 eV. A shell may have gaps between its marks, so its centre is a mean and needn't be a level. Weight in a distant band can pull a mark far out, and the centre too.", "The shares of the highest filled and the lowest empty state are means over any states that are degenerate with them. Those within 0.3 eV can differ, since a flatter band nearby can outweigh that state.", "The d shell of La is wide enough to take in part of the neighbours' states, so its weight in the filled states can be too high.", "The f shell of La is empty in the free atom, so its count is mixed in from other states, and its weight in the filled states depends much on the projection.", "r²SCAN puts the empty f levels of La too low, so their share of the lowest empty states can be too high.", "The remaining notes are on the crystal's structure and ground state.", "The gap in r²SCAN is typically 20 to 30% too narrow, by our tests."], "caution": "Some of these results are doubtful; see the notes after them.", "values": {"filled_shells": {"La 5d": {"electrons_per_atom": 1.1, "centre_eV": -2.13, "lower_mark_eV": -4.0, "upper_mark_eV": -0.8}, "La 4f": {"electrons_per_atom": 0.2, "centre_eV": -1.21, "lower_mark_eV": -3.2, "upper_mark_eV": -0.4}, "Si 3p": {"electrons_per_atom": 0.9, "centre_eV": -3.55, "lower_mark_eV": -3.9, "upper_mark_eV": -2.2}, "O 2p": {"electrons_per_atom": 4.9, "centre_eV": -1.78, "lower_mark_eV": -4.0, "upper_mark_eV": -0.4}}, "shares_within_0.3_eV_of_the_valence_band_top_percent": {"O 2p": 92, "La 4f": 2, "La 5d": 2, "the rest": 3}, "shares_within_0.3_eV_of_the_conduction_band_bottom_percent": {"La 5d": 31, "La 4f": 21, "O 2p": 4, "Si 3p": 1, "the rest": 43}, "shares_of_the_highest_filled_state_percent": {"O 2p": 92, "La 4f": 3, "La 5d": 1, "the rest": 4}, "shares_of_the_lowest_empty_state_percent": {"La 5d": 23, "La 4f": 15, "O 2p": 2, "Si 3p": 1, "the rest": 59}}, "structure": {"cell": {"a": 11.433, "b": 11.853, "c": 11.655, "beta": 98.8}, "sites": [["La", "8f", 0.0253, 0.1383, 0.4294], ["La", "8f", 0.1411, 0.3571, 0.9302], ["La", "8f", 0.1915, 0.3327, 0.2575], ["Si", "4e", 0, 0.8725, 0.25], ["Si", "8f", 0.1683, 0.4023, 0.5595], ["O", "4e", 0, 0.248, 0.25], ["O", "8f", 0.0217, 0.0514, 0.637], ["O", "8f", 0.0595, 0.3123, 0.5389], ["O", "8f", 0.1155, 0.2077, 0.7898], ["O", "8f", 0.1293, 0.4818, 0.1197], ["O", "8f", 0.1659, 0.22, 0.0767], ["O", "8f", 0.2047, 0.4439, 0.4344], ["O", "8f", 0.2159, 0.1567, 0.3661]], "relaxed_in": "r²SCAN", "starting_structure": "a calculated one from the Materials Project"}, "ground_state": {"method": "r²SCAN", "program": "our DFT code", "energy_above_hull_meV_per_atom": 76, "magnetic_order": "none"}, "notes_on_the_results": {"notes": ["The rest of the states lies in shells that aren't named, such as most elements' outer s, or in no orbital, as between the atoms. At the conduction-band bottom it is so large that the named shells are a poor description. Most metals' empty p shells aren't projected on, so their neighbours' counts and shares take in part of that weight.", "The remaining notes are on the crystal's structure and ground state.", "The crystal lies 76 meV per atom above another structure of this formula, one from the Materials Project in space group P2_1/c."]}, "run_times": {"this_property": ["Our DFT code, r²SCAN single point with density of states (48 atoms, 3×3×3 k-mesh, 245-point k-mesh for the density of states): 2.5 min on 16 vCPUs (AMD EPYC)."]}}